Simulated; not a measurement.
{"formula": "Cu2AlTeSe2", "space_group": "Cmc2_1", "property": "plasma frequency and Fermi velocity", "method": {"name": "r²SCAN", "program": "The DFT code and BoltzTraP2 26.3.1", "known_error": "In our tests on 28 metals, its plasma frequencies missed the measured ones by 13% in the median and were mostly too high, most of all in the magnets Fe and FeSn, at 1.7 and 2.6 times the measured."}, "notes": ["BoltzTraP2 interpolated the bands from 138 irreducible k-points. The sums over the Fermi surface are at 300 K, without spin–orbit coupling. The plasma frequency is Drude's, unscreened. All electrons are taken to have one mean free path λ, which isn't calculated. Correlations that make electrons heavier are left out."], "values": {"plasma_frequency_eV": 2.37, "rms_fermi_velocity_1e5_m_per_s": 3.07, "resistivity_times_mean_free_path_1e-16_ohm_m2": 28.5, "lowest_plasma_frequency_eV": 1.92, "highest_plasma_frequency_eV": 2.86, "resistivity_times_mean_free_path_along_best_axis_1e-16_ohm_m2": 20.0, "resistivity_times_mean_free_path_along_worst_axis_1e-16_ohm_m2": 44.8}, "structure": {"cell": {"a": 11.913, "b": 6.913, "c": 6.688}, "sites": [["Cu", "8b", 0.1773, 0.1577, 0], ["Al", "4a", 0, 0.3086, 0.4601], ["Te", "4a", 0, 0.3228, 0.8563], ["Se", "8b", 0.172, 0.1597, 0.356]], "relaxed_in": "r²SCAN", "starting_structure": "a calculated one from the Alexandria database"}, "ground_state": {"method": "r²SCAN", "program": "dft", "energy_above_hull_meV_per_atom": 83, "magnetic_order": "none"}, "notes_on_the_results": {"notes": ["The plasma frequency is 2.86 eV along c, 2.24 along b and 1.92 along a, with a root mean square of 2.37. On their own k-mesh, these sums have 0.53 states per eV and atom at the Fermi level.", "The resistivity times λ is 20.0 × 10⁻¹⁶ Ω m² along c, 30.4 along b and 44.8 along a, with a harmonic mean of 28.5."]}, "run_times": {"this_property": ["r²SCAN single point with band energies, 3 runs (12 atoms, 180 k-points): from 21 s (bands at 58 k-points) to 29 s (bands at 320 k-points) on 16 vCPUs, summing to 79 s.", "BoltzTraP2, band interpolation and Boltzmann transport, 2 runs (12 atoms, 5 bands): 2 s (58 irreducible k-points) and 2 s (138 irreducible k-points) on 4 vCPUs (AMD EPYC).", "Together these used 21 vCPU-minutes."]}}